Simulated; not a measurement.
{"material": "amorphous Ni₅₀Ta₃₀B₂₀", "nominal_atomic_percent": {"B": 20.0, "Ni": 50.0, "Ta": 30.0}, "how_its_cells_were_made": "The learned potential PET-MAD-S 1.6 cooled 6 melts of about 100 atoms (starting temperature 4100 to 4400 K) at 110 to 120 K/ps, with its pressure corrected to DFT's, to 45% of their starting temperature, and then to 300 K in a few ps. VASP, in r²SCAN at one k-point, without spin, then relaxed each glass's atoms and volume at 0 K. So fast a quench leaves more disorder than a real glass has, and the composition may really crystallise or unmix.", "cell": "Number 5 of 6. One cell's values scatter about the glass's.", "atoms_in_the_cell": {"B": 20, "Ni": 50, "Ta": 30}, "structure": {"method": "A learned potential's quench, relaxed in r²SCAN by VASP.", "cubic_cell_side_angstrom": 10.577, "positions_angstrom": {"B": [[5.19, 3.85, 2.07], [0.23, 0.89, 4.58], [8.96, 6.61, 6.99], [9.58, 3.97, 8.87], [10.24, 9.14, 0.46], [2.61, 3.34, 10.33], [1.8, 6.43, 4.8], [6.31, 9.44, 1.5], [3.89, 9.7, 8.9], [8.84, 2.82, 7.83], [2.94, 3.38, 8.65], [6.41, 1.7, 10.25], [0.52, 6.07, 0.85], [8.12, 5.63, 1.39], [0.15, 6.99, 3.41], [4.84, 8.41, 8.1], [7.06, 10.32, 6.31], [2.6, 2.1, 7.45], [4.0, 0.87, 4.33], [1.96, 3.87, 2.97]], "Ni": [[0.91, 4.51, 9.37], [6.21, 2.1, 8.17], [6.1, 6.99, 4.67], [9.06, 0.03, 5.7], [3.12, 7.89, 8.98], [2.83, 5.43, 6.18], [7.89, 2.99, 9.58], [5.45, 8.79, 6.17], [1.55, 1.83, 9.19], [1.81, 6.01, 2.73], [10.47, 0.03, 9.59], [6.69, 0.83, 1.78], [8.46, 0.9, 0.26], [5.36, 5.68, 1.1], [5.55, 0.87, 5.72], [10.35, 6.88, 5.34], [5.14, 6.67, 9.48], [3.08, 5.45, 8.57], [9.33, 6.08, 8.8], [3.73, 7.1, 4.61], [3.98, 9.41, 4.4], [1.6, 3.82, 7.2], [3.41, 4.18, 1.42], [8.09, 3.53, 4.07], [8.68, 9.06, 9.83], [1.05, 10.07, 5.79], [6.38, 10.25, 10.21], [1.61, 8.28, 4.15], [6.9, 7.69, 0.6], [9.27, 7.12, 0.6], [4.46, 10.51, 2.22], [5.67, 10.27, 7.94], [9.51, 4.74, 0.22], [4.88, 2.18, 0.98], [10.16, 2.71, 4.84], [7.25, 5.55, 10.11], [0.77, 2.27, 2.74], [2.31, 1.6, 0.93], [3.4, 2.28, 2.93], [6.18, 4.42, 5.43], [0.85, 6.25, 7.45], [4.56, 8.78, 0.29], [8.18, 5.71, 5.24], [8.44, 9.53, 1.66], [0.66, 8.05, 1.75], [1.15, 4.22, 1.15], [2.96, 8.4, 2.23], [1.09, 4.64, 4.67], [0.12, 0.15, 1.52], [1.77, 9.89, 8.27]], "Ta": [[3.9, 4.74, 4.02], [0.13, 1.41, 7.17], [2.23, 9.82, 0.17], [2.05, 0.08, 3.24], [5.77, 2.32, 3.69], [3.38, 0.19, 6.58], [5.19, 7.77, 2.57], [8.89, 1.4, 3.02], [10.34, 2.38, 0.27], [9.98, 9.34, 3.8], [8.4, 7.35, 3.05], [2.15, 2.35, 5.13], [2.94, 6.48, 0.46], [9.83, 4.43, 6.54], [7.42, 3.3, 1.31], [10.05, 8.77, 7.44], [9.85, 4.79, 2.88], [7.23, 4.69, 7.71], [4.48, 3.32, 6.82], [5.0, 6.35, 6.93], [5.05, 4.06, 9.68], [4.04, 1.32, 9.33], [0.69, 7.53, 9.59], [6.7, 5.22, 3.14], [6.76, 9.97, 3.88], [7.94, 8.18, 5.73], [8.17, 0.44, 8.34], [7.18, 7.79, 8.43], [2.39, 7.97, 6.59], [7.73, 2.17, 5.99]]}}, "density": {"method": "The volume that VASP's r²SCAN gave after the learned potential's quench.", "known_error": "Against 31 measured amorphous metals it was 3% high on average, and its root-mean-square error in a change was 9%.", "g_per_cm3": 12.0}, "resistivity": {"method": "Calculated by the Kubo–Greenwood formula, in r²SCAN without spin, by our plane-wave PAW DFT code, at 500 eV on a shifted 3×3×3 mesh. The formula's delta function is broadened to a half-width of 0.1 eV at 1/e of its height. The conductivity is averaged over the axes. The structure is VASP's relaxed one, with no thermal motion, so the temperature enters only by the Fermi function. Spin–orbit coupling, localisation beyond the cell, and a real sample's impurities, voids and surfaces are left out.", "known_error": "It narrowly missed our bar on 93 measured amorphous metals with under 40% of Mn, Fe and Co. It was about 10% low on average, and the root-mean-square error of the logarithm was 26% (32% among films), against 53% for one constant. By a split made afterwards, the 71 that are based on transition metals give 21% against 28%, with 83% of clearly different pairs in the right order, where our bar is 85%. All ten that measure over 300 µΩ cm came out at 0.4 to 0.7 of that. Only one of the 93 held nitrogen, and none was a boride or phosphide of an early transition metal.", "cautions": ["Some of these results are doubtful; see the notes after them."], "at_300_k_microohm_cm": 180.0, "at_other_broadenings_microohm_cm": {"0.05 eV": 197.0, "0.2 eV": 173.0, "0.4 eV": 168.0}, "notes_on_the_results": {"cautions": ["In this cell, the program found no broadening at which the conductivity is level at 300 K.", "Among the checked alloys that were calculated at 100 to 200 µΩ cm, one constant did as well as this method (22%), so a small difference from another such alloy may not be real."]}}, "density_of_states": {"method": "Our sums over the same levels, in r²SCAN without spin, by our plane-wave PAW DFT code, each broadened by exp(−x²/s²) with s = 0.15 eV, and counting both spins.", "known_error": "It wasn't checked against measurements. A measured Sommerfeld coefficient is larger than the bare one, by the electrons' coupling to vibrations and spins.", "at_the_fermi_level_per_ev_and_atom": 0.62}, "run_times": ["r²SCAN ground state and Kubo–Greenwood sums in our DFT code (100 atoms): 239 s on 16 vCPUs (AMD EPYC)."]}